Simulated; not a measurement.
{"material": "amorphous SiO₂/largely crystalline HfO₂ with an oxide layer of 50% Dy and 50% Nb", "family": "dipole layers between amorphous silica and largely crystalline hafnia", "design": {"dopant": "Dy", "codopant": "Nb", "share": 50}, "added_cations_1e14_per_cm2": {"Dy": 3.63, "Nb": 3.63}, "method": "Learned potentials made this structure. NEP89 quenched the two films, and PET-MAD relaxed them, and then, with every mass set to 25 u, melted the middle of the stack at 5000 K, held it at 3200 K for 4.5 ps, cooled it to 1400 K in 9 ps and then to 100 K, and relaxed it. r²SCAN in our DFT code at 500 eV (PAW, Γ point, dipole correction) then relaxed it for up to 12 steps, towards 0.12 eV/Å. Atoms tagged 0 stayed where the potentials put them, and those tagged 2 moved as one body. The undoped stacks' and crystalline oxides' values were calculated beforehand in our DFT code, with the same PAW files. A threshold shift is the vacuum step of a blank, which is the same stack with a layer of HfO₂, less this stack's. The learned potential is poor for open 4f shells, so it melted Y in place of Dy, and only the DFT relaxation tells the two apart. There Dy is trivalent, with its 4f electrons held in the core, so their levels are left out of the gap.", "check_against_measurements": "This method missed its check: for six elements, differences between mean shifts were 0.32 V off, where 0.25 was allowed and predicting no change gives 0.44. That supports a large change's direction, and not its size. The other quantities are unchecked. Measured with Dy alone, in other stacks: about −0.25 V from a 1 nm cap, of which an unknown share reached the interface (Van Elshocht et al., Journal of Vacuum Science and Technology B 27, 209, 2009). No measured shift was compared for Nb.", "limits": "There is no silicon channel, gate metal or fixed charge, and the layer was put at the interface by hand. The potentials have no explicit long-range electrostatics. PET-MAD's energies favour large dipoles more than r²SCAN's do, so it probably exaggerates differences between layers. The slab's free faces can set its gap. The melt's height is fixed by an assumed volume for each oxide, which the added thickness mostly repeats.", "note": "This is one small glass. Its step scatters from glass to glass by 0.6 to 1.2 V, depending on the layer, so only the mean of many is a prediction. A state's shares are as our DFT code divides it among the atoms, and another division would give other shares.", "caution": "Some of these results are doubtful; see the notes after them.", "zero_of_the_shifts": "The blank only adds HfO₂ to HfO₂, which should shift nothing, yet its vacuum step lies 0.26 ± 0.05 V from that of the stack with no layer, for an unknown cause. So the zero of these shifts is unsure by about that much, and those from the blank were mostly more negative than the measured ones.", "threshold_shift_of_all_cells_V": {"mean": -0.308, "standard_error": 0.074, "cells": 126, "mean_from_the_stack_with_no_layer": -0.041}, "r2SCAN": {"vacuum_step_hafnia_less_silica_eV": -0.752, "slab_gap_eV": 2.384, "highest_filled_state_shares": {"O": 0.95, "Si": 0.01, "Hf": 0.03, "Dy": 0.0, "Nb": 0.01}, "lowest_empty_state_shares": {"O": 0.33, "Si": 0.03, "Hf": 0.0, "Dy": 0.0, "Nb": 0.64}, "threshold_shift_V": 0.004, "largest_force_left_eV_per_angstrom": 0.097, "dopants": {"Dy": {"effective_coordination_number": 5.52, "oxygen_bond_angstrom": 2.29, "share_of_its_oxygens_on_Si": 0.32, "share_of_its_oxygens_on_Hf": 0.73}, "Nb": {"effective_coordination_number": 4.28, "oxygen_bond_angstrom": 1.905, "share_of_its_oxygens_on_Si": 0.37, "share_of_its_oxygens_on_Hf": 0.47}}, "Si_O_Si_bridges": 40, "oxygens_on_one_Si": 16, "O_O_bonds": 0}, "structure_from_the_learned_potentials": {"cell_angstrom": [10.5, 10.5, 29.0], "elements": "O Si Si O Si Si O O O O O O O O Si Si O Si O O Si O Si O O O O O O O O O Si Si Si Si O Si O O O O O O O O O Si Si Si O O Si O Si Si Si O O Si O Si O O O O O O O O Si O O O O Hf O Hf Hf O O Hf O O Hf O O O O O O O O O Hf O O O O Hf Hf O Hf Hf Hf O O Hf O Hf O O Hf Hf Hf O Hf O Hf Hf O Hf O O O O O O O O O O O O Hf O O Hf O O Hf Hf O O O Dy Dy Dy O O O O O O O O O O O Nb Nb O Dy Nb O Nb O O", "tags": "001111010100100111101010100001111000001110011111100001000101111000001001212112212111211222221112121212211222212222211212111111122121111222211212111111111111111111111111", "positions_angstrom": [[3.792, 8.636, 7.418], [7.759, 6.128, 5.685], [9.847, 1.142, 9.182], [6.363, 0.19, 9.854], [10.469, 8.776, 8.663], [1.695, 10.169, 10.592], [2.529, 9.743, 5.489], [3.889, 5.003, 9.602], [0.84, 8.974, 7.292], [9.682, 7.399, 8.659], [9.82, 1.981, 7.821], [0.315, 0.647, 5.801], [1.002, 8.878, 9.926], [5.934, 2.507, 5.395], [5.158, 8.145, 8.159], [8.141, 2.226, 13.395], [0.714, 1.012, 10.213], [3.182, 1.234, 8.757], [0.998, 7.204, 16.762], [5.305, 6.587, 7.777], [7.774, 4.18, 15.468], [7.894, 6.068, 7.296], [6.214, 3.198, 11.194], [7.062, 10.428, 5.349], [6.35, 2.744, 9.648], [6.581, 5.103, 5.237], [7.075, 1.338, 7.547], [5.059, 8.904, 5.112], [7.426, 7.683, 5.276], [5.173, 8.428, 9.752], [4.713, 10.149, 11.87], [7.043, 2.181, 12.179], [8.387, 5.314, 11.245], [0.003, 4.905, 5.824], [1.467, 10.311, 6.574], [2.9, 5.617, 5.618], [6.392, 8.9, 7.417], [5.436, 4.038, 5.702], [4.575, 3.278, 11.409], [6.912, 8.9, 11.82], [8.704, 5.225, 9.646], [0.161, 3.307, 5.671], [8.515, 2.015, 5.498], [6.918, 4.634, 11.4], [1.856, 10.102, 12.162], [9.209, 2.234, 10.208], [2.852, 2.691, 9.308], [2.227, 7.218, 15.7], [6.102, 1.385, 8.813], [7.073, 1.446, 5.928], [10.377, 5.223, 7.423], [4.625, 1.343, 8.126], [3.629, 8.592, 5.782], [8.558, 6.594, 12.107], [6.535, 8.962, 5.778], [9.963, 1.967, 6.201], [4.356, 5.309, 8.042], [6.186, 3.659, 15.576], [9.2, 5.596, 5.103], [3.312, 3.714, 10.465], [3.084, 0.082, 9.887], [5.832, 9.5, 10.842], [9.487, 10.098, 8.867], [1.372, 5.433, 5.15], [4.016, 4.548, 5.031], [2.956, 5.472, 7.244], [5.168, 4.098, 7.318], [2.117, 0.875, 7.648], [7.742, 1.204, 14.574], [3.246, 7.139, 5.21], [9.157, 5.873, 8.276], [7.1, 1.236, 17.25], [4.254, 7.449, 23.969], [9.656, 4.217, 18.614], [0.756, 10.263, 23.924], [4.014, 2.463, 18.87], [0.793, 1.898, 16.617], [0.756, 3.643, 22.434], [4.256, 8.895, 22.447], [3.28, 8.39, 16.181], [6.008, 5.058, 21.952], [2.379, 5.242, 19.884], [7.489, 6.472, 20.454], [5.712, 3.517, 18.44], [4.255, 3.642, 22.436], [8.57, 3.22, 16.514], [5.158, 10.278, 14.977], [6.008, 10.308, 21.962], [0.755, 5.009, 23.909], [7.754, 10.262, 23.923], [7.758, 5.01, 23.909], [2.506, 5.057, 21.953], [7.711, 3.909, 20.332], [7.869, 5.769, 15.586], [0.719, 2.917, 18.322], [7.753, 2.205, 23.965], [9.685, 9.688, 18.094], [7.753, 7.45, 23.968], [9.059, 7.097, 18.36], [6.005, 6.305, 23.539], [6.008, 10.188, 19.709], [4.254, 2.203, 23.967], [0.756, 8.897, 22.449], [7.819, 2.928, 18.49], [7.388, 7.204, 17.014], [2.506, 2.528, 22.152], [9.506, 7.782, 22.157], [7.756, 8.896, 22.448], [9.504, 10.309, 21.967], [5.94, 5.208, 19.818], [6.005, 7.782, 22.156], [2.505, 10.309, 21.965], [9.505, 6.304, 23.539], [9.504, 1.061, 23.548], [2.505, 6.304, 23.539], [2.134, 1.356, 18.823], [5.883, 1.578, 15.759], [0.756, 2.205, 23.964], [9.216, 0.033, 19.884], [6.005, 1.058, 23.546], [0.665, 9.442, 20.275], [0.398, 8.059, 18.45], [4.339, 8.948, 20.333], [4.15, 3.958, 20.347], [2.34, 8.727, 18.528], [9.75, 1.906, 12.904], [4.428, 1.099, 20.213], [9.505, 2.53, 22.153], [4.26, 10.261, 23.921], [0.653, 6.402, 19.721], [4.257, 5.008, 23.909], [2.61, 4.046, 18.17], [4.278, 10.252, 18.115], [1.12, 3.688, 20.29], [2.751, 10.19, 19.879], [9.506, 5.057, 21.952], [6.004, 2.529, 22.153], [7.754, 3.644, 22.435], [2.506, 7.783, 22.157], [4.15, 6.311, 19.228], [4.349, 8.092, 17.969], [2.505, 1.06, 23.547], [7.776, 9.237, 20.352], [0.756, 7.449, 23.968], [7.834, 8.483, 15.626], [2.511, 0.333, 16.635], [8.015, 8.134, 13.468], [4.392, 4.694, 16.501], [4.748, 2.039, 13.847], [9.603, 1.705, 18.697], [1.629, 7.764, 14.23], [8.251, 3.737, 13.958], [2.907, 5.784, 15.515], [5.39, 6.626, 16.869], [9.81, 9.319, 13.161], [1.897, 3.59, 11.371], [7.396, 5.278, 18.322], [6.278, 8.607, 18.287], [2.488, 0.342, 14.404], [0.948, 9.47, 13.893], [8.983, 5.688, 19.705], [7.42, 1.191, 19.766], [9.301, 0.773, 16.454], [4.18, 0.385, 13.54], [0.465, 9.954, 15.612], [0.076, 2.793, 11.464], [4.131, 2.132, 16.748], [9.678, 4.324, 11.705]]}, "structure_after_r2SCAN": {"cell_angstrom": [10.5, 10.5, 29.0], "elements": "O Si Si O Si Si O O O O O O O O Si Si O Si O O Si O Si O O O O O O O O O Si Si Si Si O Si O O O O O O O O O Si Si Si O O Si O Si Si Si O O Si O Si O O O O O O O O Si O O O O Hf O Hf Hf O O Hf O O Hf O O O O O O O O O Hf O O O O Hf Hf O Hf Hf Hf O O Hf O Hf O O Hf Hf Hf O Hf O Hf Hf O Hf O O O O O O O O O O O O Hf O O Hf O O Hf Hf O O O Dy Dy Dy O O O O O O O O O O O Nb Nb O Dy Nb O Nb O O", "tags": "001111010100100111101010100001111000001110011111100001000101111000001001212112212111211222221112121212211222212222211212111111122121111222211212111111111111111111111111", "positions_angstrom": [[3.792, 8.636, 7.418], [7.759, 6.128, 5.685], [9.837, 1.143, 9.187], [6.339, 0.186, 9.867], [10.466, 8.78, 8.664], [1.692, 10.181, 10.584], [2.529, 9.743, 5.489], [3.878, 5.024, 9.597], [0.84, 8.974, 7.292], [9.678, 7.403, 8.651], [9.82, 1.981, 7.821], [0.315, 0.647, 5.801], [1.01, 8.885, 9.914], [5.934, 2.507, 5.395], [5.158, 8.145, 8.159], [8.094, 2.267, 13.376], [0.71, 1.014, 10.19], [3.18, 1.252, 8.754], [0.823, 7.188, 16.723], [5.305, 6.587, 7.777], [7.585, 4.282, 15.374], [7.894, 6.068, 7.296], [6.213, 3.214, 11.163], [7.062, 10.428, 5.349], [6.357, 2.749, 9.621], [6.581, 5.103, 5.237], [7.075, 1.338, 7.547], [5.059, 8.904, 5.112], [7.426, 7.683, 5.276], [5.174, 8.408, 9.746], [4.666, 10.042, 11.86], [7.03, 2.188, 12.136], [8.391, 5.312, 11.241], [0.003, 4.905, 5.824], [1.467, 10.311, 6.574], [2.9, 5.617, 5.618], [6.392, 8.9, 7.417], [5.436, 4.038, 5.702], [4.58, 3.291, 11.376], [6.912, 8.872, 11.808], [8.714, 5.222, 9.641], [0.161, 3.307, 5.671], [8.515, 2.015, 5.498], [6.912, 4.654, 11.365], [1.838, 10.116, 12.156], [9.204, 2.23, 10.218], [2.853, 2.717, 9.282], [2.044, 7.217, 15.65], [6.099, 1.376, 8.818], [7.073, 1.446, 5.928], [10.377, 5.223, 7.423], [4.625, 1.343, 8.126], [3.629, 8.592, 5.782], [8.579, 6.593, 12.098], [6.535, 8.962, 5.778], [9.963, 1.967, 6.201], [4.356, 5.309, 8.042], [5.998, 3.741, 15.448], [9.2, 5.596, 5.103], [3.304, 3.728, 10.458], [3.084, 0.111, 9.892], [5.819, 9.475, 10.846], [9.48, 10.101, 8.858], [1.372, 5.433, 5.15], [4.016, 4.548, 5.031], [2.956, 5.472, 7.244], [5.168, 4.098, 7.318], [2.117, 0.875, 7.648], [7.659, 1.254, 14.538], [3.246, 7.139, 5.21], [9.157, 5.873, 8.276], [6.936, 1.308, 17.131], [4.016, 7.45, 23.89], [9.44, 4.246, 18.578], [0.518, 10.265, 23.845], [3.808, 2.474, 18.768], [0.557, 1.859, 16.546], [0.518, 3.645, 22.355], [4.018, 8.896, 22.368], [3.093, 8.406, 16.098], [5.77, 5.06, 21.874], [2.163, 5.221, 19.807], [7.271, 6.486, 20.39], [5.501, 3.555, 18.348], [4.017, 3.644, 22.358], [8.358, 3.356, 16.456], [5.08, 10.275, 14.93], [5.77, 10.31, 21.884], [0.517, 5.01, 23.83], [7.515, 10.264, 23.845], [7.52, 5.011, 23.83], [2.268, 5.058, 21.874], [7.474, 3.93, 20.245], [7.658, 5.886, 15.458], [0.497, 2.928, 18.214], [7.515, 2.206, 23.886], [9.458, 9.686, 18.048], [7.515, 7.451, 23.889], [8.867, 7.125, 18.319], [5.766, 6.306, 23.46], [5.774, 10.217, 19.662], [4.015, 2.204, 23.888], [0.518, 8.898, 22.371], [7.617, 2.971, 18.388], [7.217, 7.296, 16.971], [2.268, 2.53, 22.073], [9.268, 7.784, 22.079], [7.517, 8.897, 22.369], [9.266, 10.31, 21.889], [5.732, 5.214, 19.751], [5.766, 7.783, 22.077], [2.267, 10.311, 21.886], [9.266, 6.305, 23.46], [9.266, 1.063, 23.469], [2.267, 6.306, 23.46], [1.921, 1.392, 18.738], [5.708, 1.638, 15.662], [0.517, 2.206, 23.885], [8.976, 0.048, 19.816], [5.767, 1.059, 23.467], [0.446, 9.442, 20.2], [0.212, 8.081, 18.391], [4.079, 8.948, 20.237], [3.934, 3.967, 20.262], [2.107, 8.902, 18.349], [9.71, 1.944, 12.919], [4.174, 1.127, 20.156], [9.266, 2.531, 22.075], [4.021, 10.262, 23.842], [0.481, 6.437, 19.66], [4.018, 5.01, 23.831], [2.406, 4.032, 18.085], [4.129, 10.307, 18.056], [0.902, 3.686, 20.197], [2.52, 10.242, 19.82], [9.268, 5.058, 21.873], [5.765, 2.531, 22.074], [7.516, 3.646, 22.356], [2.268, 7.784, 22.078], [3.932, 6.292, 19.053], [4.155, 8.133, 17.89], [2.267, 1.061, 23.468], [7.544, 9.26, 20.28], [0.517, 7.451, 23.889], [7.768, 8.616, 15.651], [2.304, 0.299, 16.616], [7.969, 8.109, 13.488], [4.262, 4.779, 16.504], [4.604, 1.98, 13.73], [9.382, 1.721, 18.619], [1.44, 7.735, 14.176], [8.135, 3.798, 13.896], [2.741, 5.794, 15.487], [5.224, 6.73, 16.748], [9.706, 9.364, 13.104], [1.894, 3.595, 11.361], [7.172, 5.334, 18.248], [6.082, 8.638, 18.227], [2.37, 0.306, 14.405], [0.834, 9.471, 13.871], [8.778, 5.71, 19.664], [7.176, 1.2, 19.649], [9.096, 0.684, 16.4], [4.058, 0.305, 13.498], [0.326, 9.899, 15.591], [0.076, 2.786, 11.478], [3.969, 2.129, 16.661], [9.676, 4.315, 11.695]]}, "notes_on_the_results": {"known_limit": "Where our DFT code holds a lanthanide's 4f shell in the core, it uses pslibrary's PAW files with an added f projector. That projector was set by agreement with VASP, so a repeat in VASP isn't wholly independent. "}, "run_times": ["melt and quench of 2 cells with the learned potential PET-MAD, 64 runs (168 atoms): 1,987 to 5,715 s each on 4 vCPUs (AMD EPYC, Intel Xeon).", "r²SCAN relaxation in our DFT code, 127 runs (168 atoms): 121 to 622 s each on 16 vCPUs (AMD EPYC, Intel Xeon).", "HSE06 single point in our DFT code, 4 runs (168 atoms): 424 to 1,151 s each on 16 vCPUs (AMD EPYC, Intel Xeon)."]}